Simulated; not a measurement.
{"formula": "SrNpO2(SeO3)2", "space_group": "P-1", "property": "Mössbauer parameters", "of": {"nucleus": "237Np"}, "method": {"name": "r²SCAN", "program": "dft", "known_error": "In our tests its isomer shifts missed 6 measured ones by 6 mm/s on average, of a range of 92."}, "notes": ["The parameters are for atoms at rest. They are calculated with harder PAW data than usual. Velocities are for the γ ray of 59.54 keV. They are calculated without the U, on the structure and in the magnetic order that r²SCAN+U gave. The coupling is eQVzz, for the ground level's tabulated quadrupole moment Q of +3886 mb (Stone, IAEA, INDC(NDS)-0833, 2021).", "The isomer shift is against NpAl₂, from the density at the nucleus by a straight line that is fitted to the measured shifts of 6 sites. So few sites, of which only one is in a metal, make the known error itself unsure. The one of Np(VI) was missed by 16 mm/s when it was left out of the fit. We haven't compared this nucleus's calculated couplings with measured ones.", "Spin–orbit coupling is left out, which can move the gradients at and beside Np. In our tests it moved some heavy elements' by next to nothing, and Bi's in Bi₂Se₃ by over half.", "The gradients are those of the magnetic state, whose order, uneven filling of the orbitals or slight distortion can give a site a gradient or an asymmetry that the structure's symmetry forbids.", "The remaining notes are on the crystal's structure and ground state.", "The ground state's moments on neptunium are the spins alone, without the orbital moments that spin–orbit coupling brings. The real moments on neptunium, and their order, may be quite different, or they may vanish.", "With spin–orbit coupling a gap in r²SCAN+U is usually too narrow, so it needn't be nearer the real one than the gap without.", "r²SCAN+U can choose the wrong magnetic order, or give one to a crystal that really has none."], "caution": "The crystal's structure or ground state is in some doubt; see the notes after the results.", "values": {"sites": {"Np": {"isomer_shift_mm_per_s": -47, "quadrupole_coupling_mm_per_s": null}}}, "structure": {"cell": {"a": 5.718, "b": 6.802, "c": 11.281, "alpha": 104.37, "beta": 93.95, "gamma": 109.71}, "sites": [["Sr", "2i", 0.165, 0.252, 0.4389], ["Np", "2i", 0.3314, 0.7325, 0.836], ["Se", "2i", 0.1982, 0.1885, 0.8768], ["Se", "2i", 0.2295, 0.6957, 0.3418], ["O", "2i", 0.0576, 0.5167, 0.6563], ["O", "2i", 0.0672, 0.6574, 0.9089], ["O", "2i", 0.1789, 0.8975, 0.4424], ["O", "2i", 0.1807, 0.9792, 0.7523], ["O", "2i", 0.3838, 0.4128, 0.8408], ["O", "2i", 0.4056, 0.1948, 0.2415], ["O", "2i", 0.4216, 0.6263, 0.4273], ["O", "2i", 0.4056, 0.135, 0.9702]], "relaxed_in": "r²SCAN+U (U = 1 eV on Np)", "starting_structure": "a guess, made by putting other elements into another crystal's structure, and relaxing or resizing it with learned potentials"}, "ground_state": {"method": "r²SCAN+U", "program": "dft", "energy_above_hull_meV_per_atom": 16, "magnetic_order": "antiferromagnetic", "kind_of_order_is_decided_in_this_method": false}, "notes_on_the_results": {"notes": ["At Np the calculation gives a quadrupole coupling eQVzz of +209.47 mm/s, from Vzz = +107 towards a neighbouring O and η = 0.23, with Vzz in 10²¹ V/m².", "No quadrupole coupling is given as a value, since the f shell may be partly filled, and this calculation can't be relied on for which of its orbitals are filled.", "No hyperfine field is given, since at Np it usually comes mostly from the 5f electrons' orbital moment, which needs spin–orbit coupling.", "The remaining notes are on the crystal's structure and ground state.", "The magnetic order is undecided, since the lowest states are too close to rank with confidence.", "The gap depends on the order: in r²SCAN+U and on the same k-points, another state, with a net moment of 1.0 μB per formula unit, has a gap that is 0.09 eV narrower.", "The electrons with a U may settle in several states, and this is the lowest that a search found in this cell."]}, "run_times": {"this_property": ["r²SCAN single point, 2 runs (24 atoms, spin-polarised): 63 s (24 k-points) and 3.8 min (120 k-points) on 16 vCPUs (Intel Xeon).", "r²SCAN single point with electric field gradients (24 atoms, 120 k-points, spin-polarised, 800 eV cutoff): 9.1 min on 16 vCPUs (Intel Xeon).", "Together these used 3.7 vCPU-hours."]}}